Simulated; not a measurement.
{"formula": "CoFeAlO4", "space_group": "P4_122", "property": "electric field gradients and quadrupole couplings", "method": {"name": "r²SCAN+U (U = 2.3 eV on Co and 2.5 eV on Fe)", "program": "dft", "known_error": "In our tests on 74 crystals, none a known magnet or with a U, 83 quadrupole couplings lay typically 10% from the measured ones, but small ones can be far off, and in four salts with nearly degenerate d orbitals Fe's Mössbauer splittings were mostly 1.6 to 3 times too large."}, "notes": ["The gradients are for atoms at rest. Vzz is the tensor's principal value of largest size. A coupling is the size of eQVzz/h, for the isotope's tabulated quadrupole moment Q (Stone, IAEA, INDC(NDS)-0833, 2021). A site's number counts its element's sites in the structure's order.", "The gradients are those of the magnetic state, whose order, uneven filling of the orbitals or slight distortion can give a site a gradient or an asymmetry that the structure's symmetry forbids. Where it makes a site's atoms differ, the largest is given. An NQR line leaves out the hyperfine field of that order, which would split it.", "The remaining notes are on the crystal's structure and ground state.", "In our tests on oxides, the gap in r²SCAN with a U missed measured ones by 0.5 eV on average, and was about as often too wide as too narrow.", "r²SCAN+U can choose the wrong magnetic order, or give one to a crystal that really has none."], "caution": "Some of these results are doubtful; see the notes after them.", "structure": {"cell": {"a": 5.865, "c": 8.25}, "sites": [["Co", "4c", 0.2509, 0.2509, 0.375], ["Fe", "4a", 0, 0.2573, 0], ["Al", "4b", 0.5, 0.2576, 0], ["O", "8d", 0.032, 0.2622, 0.7546], ["O", "8d", 0.2622, 0.4801, 0.9812]], "relaxed_in": "r²SCAN+U (U = 2.3 eV on Co and 2.5 eV on Fe)", "starting_structure": "a calculated one from the Open Quantum Materials Database"}, "values": {"sites": {"Co": {"Vzz_1e21_V_per_m2": 0.89, "asymmetry": 0.85, "isotope": "59Co", "quadrupole_coupling_size_MHz": 9.05, "highest_NQR_line_MHz": 1.79}, "Fe": {"Vzz_1e21_V_per_m2": -3.52, "asymmetry": 0.21}, "Al": {"Vzz_1e21_V_per_m2": -0.51, "asymmetry": 0.25, "Vzz_axis": "at 36° to its shortest bond (to O)", "isotope": "27Al", "quadrupole_coupling_size_MHz": 1.82, "highest_NQR_line_MHz": 0.538}, "O1": {"Vzz_1e21_V_per_m2": 1.83, "asymmetry": 0.24, "isotope": "17O", "quadrupole_coupling_size_MHz": 1.13, "highest_NQR_line_MHz": 0.336}, "O2": {"Vzz_1e21_V_per_m2": 1.59, "asymmetry": 0.31, "isotope": "17O", "quadrupole_coupling_size_MHz": 0.985, "highest_NQR_line_MHz": 0.29}}}, "ground_state": {"method": "r²SCAN+U", "program": "dft", "energy_above_hull_meV_per_atom": 11, "magnetic_order": "ferrimagnetic"}, "notes_on_the_results": {"notes": ["By Löwdin's projections, Al's p orbital along the axis of Vzz holds 0.46 electrons, and the two across it 0.45 each on average. These counts move charge from anions to cations, so they compare only between sites with like neighbours, and to about 0.03 electron. In our tests an imbalance of under 0.2 electron followed the gradient poorly.", "Where the asymmetry is near 1, Vzz's sign and axis say little.", "The remaining notes are on the crystal's structure and ground state.", "The electrons with a U may settle in several states, and this is the lowest that a search found in this cell."]}, "run_times": {"this_property": ["r²SCAN+U single point with electric field gradients (28 atoms, 150 k-points, spin-polarised): 52 s on 16 vCPUs (AMD EPYC).", "r²SCAN+U single point (28 atoms, 150 k-points, spin-polarised): 54 s on 16 vCPUs (AMD EPYC).", "Together these used 28 vCPU-minutes."]}}